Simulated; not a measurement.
{"material": "A free film of tetragonal (P4₂/nmc) HfO2 with (100) faces, 8 layers of cations thick, at its crystal's own lattice, with 3 × (HF taken up) on each face of the cell", "series": ["A free film of tetragonal (P4₂/nmc) HfO2 with (100) faces, 8 layers of cations thick, at its crystal's own lattice, with both faces ended alike. What changes is the ending.", "A free film of HfO2 with faces that come from the fluorite cube's {110}, 8 layers of cations thick, at its crystal's own lattice, with 3 × (HF taken up) on each face of the cell. What changes is the phase and its face.", "A free film of tetragonal (P4₂/nmc) HfO2 with (100) faces, 8 layers of cations thick, at its crystal's own lattice, with n × (HF taken up) on each face of the cell. What changes is the number n.", "A free film of a compound in the phase tetragonal (P4₂/nmc) with (100) faces, 8 layers of cations thick, at its crystal's own lattice, with 3 × (HF taken up) on each face of the cell. What changes is the compound."], "method": "Plane-wave PAW DFT in VASP 6.6.1, with static nuclei and a 600 eV cutoff, on a neutral periodic film of Hf16O32F6H6 with 14 Å of vacuum and a dipole correction. It was cut from the crystal's r²SCAN+rVV10 structure (indexed on a cell of 3.565, 3.565 and 5.157 Å at 90.0°, 90.0° and 90.0°), with a face of 5.157 × 7.131 Å at 90.0°. Energies are on a 2×1 k-mesh that is shifted off Γ. Levels are on a 2×2 one with Γ, which can miss a band's edge, and so are HSE06's energies, as differences from r²SCAN+rVV10's. One-shot HSE06 is HSE06's energy and levels on r²SCAN+rVV10's orbitals, without self-consistency. There is no vibrational energy, substrate or electrode. The learned potential PET-MAD, with an electrostatic term of ours, relaxed 794 arrangements of a face on 2 cuts of the crystal, with the inside held, and then 110 whole films. It also relaxed 12 starts made from the forms that like films take at another thickness or strain, in a smaller cell or in a like compound. With steps from PET-MAD, r²SCAN+rVV10 relaxed 8 structures, and this is the lowest that keeps the phase. The others ended -0.03, -0.04, +0.08, -0.09, +0.60, -0.63 and +0.66 eV from it. One that only DFT keeps may have little or no barrier against leaving its phase. No larger cell was searched, and no other phase unless this film or a like one fell into it. Every atom was free, with no symmetry. The other functionals' values are single points on that structure and on its crystal's. By our own marks, a film keeps its phase if at most a twentieth of its middle layers' bonds break, as few are new, and as vectors they lie within 0.3 Å of the crystal's on average, and keep 40% of the differences between their lengths. A bond that moves by over 1.2 Å counts as broken.", "known_errors": ["We have no measured energy for this sort of ending.", "The crystals' ionisation energies in HSE06, one-shot or self-consistent, against 9 from photoemission on oxides and GaN: 7% off on average (our mark is 10%), and 3 are too large in size; the changes between them are 71% off (mark 50%), and 24 of 27 go the right way. This missed our marks.", "A search with twice the effort, from another seed, found a lower form, by over 0.02 J/m², in 3 of 34 films with an ending or moved ions that keep their phase. The largest gain was 0.09 J/m², or 8% of their mean surface energy.", "The records give the forms so found, but a film with no such start may have missed as much.", "With hydrogen on the faces, the levels depend on which of several nearly tied arrangements is lowest. In 33 of our first 94 watered films with several forms, those within 0.1 eV of each other differed by over 0.5 eV in the vacuum's step, and by up to 1.9 eV, or 30% of an ionisation energy.", "In PBEsol, Quantum ESPRESSO's energies for each area differ from VASP's by 1.1% on average, in 82 of our bare films.", "On average over the 348 of our bare HfO2 films that had both, one-shot HSE06 differs from self-consistent HSE06 by 0.3% in the energy for each area, +0.05 eV (+0.6%) in the ionisation energy and +0.13 eV (+2.5%) in the gap.", "Another code, our DFT code, with its own PAW files, puts the polar, antipolar and tetragonal crystals' r²SCAN+rVV10 energies over the monoclinic's within 2.1 meV per cation of VASP's, and within 3.5%."], "doubts": ["It was cut through a plane of cations, which left at least one face grooved or stepped, with its outer plane only partly filled. Its layers here are equal groups of cations in order of their heights as cut, and one may span two planes.", "Some of these results are doubtful; see the notes after them."], "thickness_at_the_crystal's_density_nm": 1.43, "r²SCAN+rVV10_phase": "Of the 96 bonds that its middle has as cut, it has broken 0, and it has made 0 new. As vectors they lie 0.07 Å from the crystal's, and have 93% of the differences between their lengths. The coordination there is 6.6. So it keeps its phase. It is only metastable, as another film that was found lies 0.63 eV a cell (39 meV per cation) lower in r²SCAN+rVV10, at the same lattice. Of the 96 bonds that that one's middle has as cut, it has broken 10, and it has made 0 new. As vectors they lie 0.55 Å from the crystal's, and have -7% of the differences between their lengths. The coordination there is 6.4. So it has left its phase, as it was cut. Of the compound's crystals that we calculated, each turned and strained to fit, the nearest to its middle is tetragonal (P4₂/nmc), with the atoms a root-mean-square 0.28 Å off, and the next is cubic P-43m (the rhombohedral R3m phase before any strain), at 0.33 Å. That is no close fit.", "energies": {"about": "The film's energy over that of its crystal and the gases, for the area of its two faces, so it's their mean. The cell takes up 6 HF, as free molecules at 0 K.", "surface_energy_J_per_m2": {"r²SCAN+rVV10": -0.867, "r²SCAN": -0.988, "PBEsol": -0.858, "LDA": -1.046, "one-shot HSE06": -0.871}, "the_compound's_usual_phase": "monoclinic (P2₁/c)", "the_film's_energy_over_that_phase's_crystal_and_the_gases_meV_per_cation": {"r²SCAN+rVV10": -120.9, "r²SCAN": -135.8, "PBEsol": -111.2, "LDA": -185.6, "one-shot HSE06": -94.6}, "its_own_crystal's_part_of_that_meV_per_cation": {"r²SCAN+rVV10": 127.8, "r²SCAN": 147.5, "PBEsol": 134.8, "LDA": 114.6, "one-shot HSE06": 155.5}, "coverage": "8.16 × (HF taken up) per nm²", "energy_of_the_change_from_the_bare_film_eV": {"for": "each (HF taken up)", "r²SCAN+rVV10": -1.919, "r²SCAN": -1.785, "PBEsol": -1.597, "LDA": -1.942, "one-shot HSE06": -1.567, "methods_agree_on_the_sign": "yes"}}, "r²SCAN+rVV10_stress": {"about": "The film's stress beyond its crystal's, as the mean of its two faces. It's positive where a face would shrink, and x is along the cell's first axis.", "surface_stress_N_per_m": {"xx": 0.73, "yy": -0.1, "xy": -0.01}}, "levels_eV": {"the_top's_vacuum_over_the_bottom's": {"r²SCAN+rVV10": 0.0, "r²SCAN": 0.0, "PBEsol": 0.0, "LDA": 0.0}, "about_the_edges": "Against the vacuum beside each face. The film's own edges are its last filled and first empty levels, wherever in the film they lie. The crystal's edges are those of the bulk, placed by the mean potential at the middle layers' cations, so they leave out surface states and confinement.", "the_film's_own_edges": {"r²SCAN+rVV10": {"top": {"ionisation_energy": 7.75, "electron_affinity": 2.58}, "bottom": {"ionisation_energy": 7.75, "electron_affinity": 2.59}, "gap": 5.16}, "one-shot HSE06": {"top": {"ionisation_energy": 8.47, "electron_affinity": 2.09}, "bottom": {"ionisation_energy": 8.47, "electron_affinity": 2.09}, "gap": 6.38}}, "the_crystal's_edges": {"r²SCAN+rVV10": {"top": {"ionisation_energy": 7.7, "electron_affinity": 2.53}, "bottom": {"ionisation_energy": 7.7, "electron_affinity": 2.53}, "gap": 5.17}, "one-shot HSE06": {"top": {"ionisation_energy": 8.41, "electron_affinity": 2.07}, "bottom": {"ionisation_energy": 8.41, "electron_affinity": 2.07}, "gap": 6.34}}}, "r²SCAN+rVV10_structure": {"about": "Coordinations are Hoppe's effective ones, with their weighted bond lengths. An anion's charge is Bader's, with its hydrogens'. A face's anions are those down to 1.2 Å under its outer layer of cations.", "space_group_within_0.05_A": "Pma2", "its_cut_leaves_two_like_faces": true, "the_crystal": {"coordination": 6.8, "bond_A": 2.143, "bader_charge_e": 2.67, "anions": ["8 O on 4 cations at 2.21 Å, -1.34 e"]}, "layers_of_cations_from_the_top": {"coordination": [6.8, 7.3, 6.5, 6.8, 6.8, 6.5, 7.3, 6.8], "bond_A": [2.115, 2.163, 2.128, 2.146, 2.146, 2.128, 2.163, 2.115], "bader_charge_e": [2.73, 2.7, 2.67, 2.68, 2.68, 2.67, 2.7, 2.73]}, "each_face's_anions_and_any_foreign_ones_inside": {"top": ["1 F on 1 cation at 1.93 Å, -0.72 e", "2 F on 2 cations at 2.17 Å, -0.77 e", "1 O on 3 cations at 2.07 Å, -1.27 e", "2 O on 4 cations at 2.19 Å, -1.33 e", "2 OH on 2 cations at 2.15 Å, -0.66 e", "1 OH on 3 cations at 2.32 Å, -0.68 e"], "bottom": ["1 F on 1 cation at 1.93 Å, -0.72 e", "2 F on 2 cations at 2.17 Å, -0.77 e", "1 O on 3 cations at 2.07 Å, -1.27 e", "2 O on 4 cations at 2.19 Å, -1.33 e", "2 OH on 2 cations at 2.15 Å, -0.66 e", "1 OH on 3 cations at 2.32 Å, -0.68 e"]}, "cell_A": [[5.157, 0.0, 0.0], [0.0, 7.131, 0.0], [0.0, 0.0, 31.8]], "fractional_positions": {"F": "0.4583 0.0002 0.7803; 0.3185 0.7412 0.7173; 0.3186 0.2589 0.7173; 0.3203 0.2411 0.2828; 0.3195 0.7585 0.2826; 0.4614 0.4995 0.2197", "H": "0.8917 0.7632 0.7534; 0.8915 0.2370 0.7534; 0.5787 0.4999 0.6969; 0.5800 0.0001 0.3031; 0.8930 0.7367 0.2466; 0.8927 0.2629 0.2466", "O": "0.8215 0.8006 0.7267; 0.8215 0.1995 0.7267; 0.6967 0.5000 0.6732; 0.2170 0.0000 0.6698; 0.7199 0.0000 0.6646; 0.1805 0.5000 0.6602; 0.7933 0.7339 0.6128; 0.7932 0.2661 0.6128; 0.2932 0.7574 0.6116; 0.2931 0.2426 0.6116; 0.1987 0.5000 0.5572; 0.7012 0.0000 0.5567; 0.6929 0.5000 0.5554; 0.1945 0.0000 0.5550; 0.2939 0.2500 0.5000; 0.7944 0.7499 0.5000; 0.7944 0.2500 0.5000; 0.2939 0.7499 0.5000; 0.1950 0.4999 0.4450; 0.6934 0.0000 0.4446; 0.7018 0.5000 0.4433; 0.1992 0.0000 0.4428; 0.2940 0.7426 0.3885; 0.2942 0.2573 0.3884; 0.7943 0.2338 0.3872; 0.7942 0.7661 0.3872; 0.1818 0.9999 0.3398; 0.7211 0.5000 0.3355; 0.2183 0.5000 0.3302; 0.6979 0.0000 0.3268; 0.8226 0.6997 0.2733; 0.8233 0.3007 0.2733", "Hf": "0.5059 0.0000 0.7202; 0.0051 0.7494 0.6682; 0.0051 0.2506 0.6682; 0.4913 0.5000 0.6129; 0.4970 0.0000 0.6113; 0.9943 0.7480 0.5563; 0.9943 0.2519 0.5563; 0.4950 0.0000 0.5003; 0.4952 0.5000 0.4997; 0.9948 0.2480 0.4438; 0.9948 0.7519 0.4438; 0.4978 0.5000 0.3887; 0.4923 0.0000 0.3871; 0.0064 0.2494 0.3319; 0.0062 0.7505 0.3319; 0.5073 0.4999 0.2798"}}, "notes_on_the_results": {"doubts": ["Any faces with which it leaves its phase are passed over, so its faces needn't be those that it has at other thicknesses.", "It lies on another cut of the crystal than the one that breaks the fewest bonds, on which it ended higher or left its phase. Like films may lie on either cut, and a difference between them can be mainly due to that.", "No barrier towards the lower film was calculated, so this one may only rest on a shoulder on the way there.", "The bare film leaves this phase, so the energy of the change from it includes that, and is only rough. "]}, "run_times": ["a crystal's r²SCAN+rVV10 relaxation in VASP, with steps from PET-MAD, 6 runs (12 atoms): 264 to 519 s each on 8 vCPUs (AMD EPYC).", "a search of the faces with the learned potential PET-MAD, 6 runs (48 to 60 atoms): 226 to 583 s each on 16 vCPUs (AMD EPYC, Intel Xeon).", "a film's r²SCAN+rVV10 relaxation in VASP, with steps from PET-MAD, 17 runs (48 to 60 atoms): 403 to 2,282 s each on 16 vCPUs (AMD EPYC, Intel Xeon).", "relaxations with the learned potential PET-MAD, 6 runs (48 to 60 atoms): 34 to 128 s each on 8 vCPUs (AMD EPYC).", "a film's single points in VASP, in r²SCAN+rVV10, r²SCAN, PBEsol and the LDA, with Bader's charges by critic2, 2 runs (48 to 60 atoms): 603 to 619 s each on 16 vCPUs (AMD EPYC, Intel Xeon).", "a film's one-shot HSE06 single point in VASP, after one in r²SCAN+rVV10, 2 runs (48 to 60 atoms): 631 to 791 s each on 16 vCPUs (AMD EPYC, Intel Xeon).", "a crystal's single points in VASP, in r²SCAN+rVV10, r²SCAN, PBEsol and the LDA, with Bader's charges by critic2, 2 runs (12 atoms): 150 to 288 s each on 8 vCPUs (AMD EPYC).", "a crystal's one-shot HSE06 single point in VASP, after one in r²SCAN+rVV10, 3 runs (12 atoms): 135 to 212 s each on 8 vCPUs (AMD EPYC).", "a crystal's r²SCAN+rVV10 relaxation in VASP, with steps from PET-MAD, 3 runs (12 to 24 atoms): 415 to 482 s each on 16 vCPUs (AMD EPYC).", "a crystal's single points in VASP, in r²SCAN+rVV10, r²SCAN, PBEsol and the LDA, with Bader's charges by critic2 (12 atoms): 176 s on 16 vCPUs (AMD EPYC).", "a film's HSE06 single point in VASP, after one in r²SCAN+rVV10 (48 atoms): 2,950 s on 32 vCPUs (AMD EPYC).", "a crystal's HSE06 single point in VASP, after one in r²SCAN+rVV10 (12 atoms): 969 s on 32 vCPUs (AMD EPYC).", "a molecule's r²SCAN+rVV10 relaxation in VASP, and its single points in the other functionals (2 atoms): 496 s on 16 vCPUs (AMD EPYC)."]}